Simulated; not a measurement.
{"material": "amorphous SiO₂/largely crystalline HfO₂ with an oxide layer of 75% Mo and 25% In", "family": "dipole layers between amorphous silica and largely crystalline hafnia", "design": {"dopant": "Mo", "codopant": "In", "share": 25}, "added_cations_1e14_per_cm2": {"In": 1.81, "Mo": 5.44}, "method": "Learned potentials made this structure. NEP89 quenched the two films, and PET-MAD relaxed them, and then, with every mass set to 25 u, melted the middle of the stack at 5000 K, held it at 3200 K for 4.5 ps, cooled it to 1400 K in 9 ps and then to 100 K, and relaxed it. r²SCAN at 500 eV (PAW, Γ point, dipole correction) then relaxed it for up to 12 steps, towards 0.12 eV/Å. Atoms tagged 0 stayed where the potentials put them, and those tagged 2 moved as one body. The undoped stacks' and crystalline oxides' values were calculated beforehand in the DFT code, with the same PAW files. A threshold shift is the vacuum step of a blank, which is the same stack with a layer of HfO₂, less this stack's.", "check_against_measurements": "This method missed its check: for six elements, differences between mean shifts were 0.32 V off, where 0.25 was allowed and predicting no change gives 0.44. That supports a large change's direction, and not its size. The other quantities are unchecked. No measured shift was compared for In. No measured shift was compared for Mo.", "limits": "There is no silicon channel, gate metal or fixed charge, and the layer was put at the interface by hand. The potentials have no explicit long-range electrostatics. PET-MAD's energies favour large dipoles more than r²SCAN's do, so it probably exaggerates differences between layers. The slab's free faces can set its gap. The melt's height is fixed by an assumed volume for each oxide, which the added thickness mostly repeats.", "note": "This is one small glass. Its step scatters from glass to glass by 0.6 to 1.2 V, depending on the layer, so only the mean of many is a prediction. A state's shares are as the DFT code divides it among the atoms, and another division would give other shares.", "zero_of_the_shifts": "The blank only adds HfO₂ to HfO₂, which should shift nothing, yet its vacuum step lies 0.26 ± 0.05 V from that of the stack with no layer, for an unknown cause. So the zero of these shifts is unsure by about that much, and those from the blank were mostly more negative than the measured ones.", "threshold_shift_of_all_cells_V": {"mean": -0.289, "standard_error": 0.073, "cells": 125, "mean_from_the_stack_with_no_layer": -0.028}, "r2SCAN": {"vacuum_step_hafnia_less_silica_eV": -1.513, "slab_gap_eV": 2.282, "highest_filled_state_shares": {"O": 0.95, "Si": 0.0, "Hf": 0.05, "Mo": 0.0, "In": 0.0}, "lowest_empty_state_shares": {"O": 0.36, "Si": 0.0, "Hf": 0.04, "Mo": 0.56, "In": 0.03}, "threshold_shift_V": 0.052, "largest_force_left_eV_per_angstrom": 0.091, "dopants": {"In": {"effective_coordination_number": 5.12, "oxygen_bond_angstrom": 2.132, "share_of_its_oxygens_on_Si": 0.27, "share_of_its_oxygens_on_Hf": 0.73}, "Mo": {"effective_coordination_number": 4.18, "oxygen_bond_angstrom": 1.792, "share_of_its_oxygens_on_Si": 0.19, "share_of_its_oxygens_on_Hf": 0.62}}, "Si_O_Si_bridges": 43, "oxygens_on_one_Si": 10, "O_O_bonds": 0}, "structure_from_the_learned_potentials": {"cell_angstrom": [10.5, 10.5, 31.0], "elements": "O Si O O O O O O O O O O O Si Si Si O O Si Si O O O O Si Si O Si Si O Si O Si O O O O Si O Si Si O O O Si O O O O O Si O O O O O O O Si O Si O Si O O Si Si Si Si O O O Hf O O Hf Hf O O O O O O O O O O O O Hf O O O Hf O Hf O O O O O O Hf O Hf O O Hf Hf Hf O O Hf O O O Hf Hf O O O O Hf O Hf Hf O Hf O Hf O Hf O O Hf Hf O O O Hf O O O Hf O O O O O O O Mo O O O O Mo O O O Mo Mo In O In O Mo O O O O Mo O", "tags": "01100111000100001100110111110001100100111000001010010110000111100011001111121122222111212221111211212221112211212222112211212122112221122211121211111111111111111111111111111", "positions_angstrom": [[9.02, 7.674, 6.363], [5.682, 7.098, 14.907], [3.716, 8.14, 10.504], [6.569, 7.898, 8.973], [5.704, 0.952, 8.015], [5.595, 8.999, 12.299], [6.275, 6.579, 13.48], [2.492, 1.866, 9.963], [7.184, 9.766, 6.426], [5.627, 4.313, 5.797], [6.888, 3.154, 7.682], [2.03, 3.776, 12.03], [9.786, 10.264, 6.323], [10.114, 6.482, 6.701], [3.222, 9.884, 6.644], [6.782, 3.162, 6.054], [8.717, 8.752, 19.644], [2.995, 9.508, 12.625], [4.653, 4.762, 7.063], [9.652, 3.538, 6.338], [5.795, 6.116, 10.763], [1.125, 7.438, 11.09], [3.261, 10.345, 8.196], [5.76, 2.511, 10.086], [5.882, 5.559, 12.269], [2.426, 7.149, 10.244], [1.677, 9.959, 10.463], [2.655, 6.614, 14.847], [9.175, 4.836, 8.96], [6.327, 1.685, 5.563], [5.993, 0.391, 6.491], [7.278, 9.96, 10.45], [1.623, 10.207, 12.078], [0.166, 2.249, 6.196], [3.303, 5.57, 6.638], [2.243, 6.006, 13.414], [5.41, 5.811, 8.029], [2.508, 6.942, 7.056], [9.77, 3.83, 16.337], [5.229, 1.513, 11.257], [7.845, 8.665, 9.667], [2.224, 7.022, 8.648], [3.272, 8.268, 6.563], [9.987, 6.098, 8.293], [8.67, 9.215, 6.854], [1.891, 0.118, 6.022], [8.566, 7.648, 10.672], [4.352, 3.371, 7.9], [6.417, 1.036, 12.246], [10.084, 5.055, 5.891], [0.534, 0.724, 6.726], [9.668, 4.279, 10.418], [1.067, 7.062, 6.344], [1.658, 1.288, 12.386], [4.475, 4.898, 12.712], [8.748, 9.251, 8.475], [8.274, 3.358, 5.482], [9.363, 3.619, 7.921], [5.638, 2.512, 8.488], [4.084, 2.304, 12.05], [6.886, 9.981, 12.018], [4.068, 7.412, 14.783], [2.927, 5.106, 12.229], [4.597, 10.316, 5.923], [0.81, 0.624, 8.355], [6.348, 6.304, 9.229], [2.541, 2.326, 11.54], [4.191, 9.27, 11.53], [2.168, 0.381, 9.245], [7.698, 5.417, 9.224], [9.442, 2.982, 12.973], [2.995, 5.718, 10.757], [0.113, 7.856, 20.08], [5.419, 3.449, 19.841], [6.996, 5.918, 20.994], [1.982, 0.722, 25.085], [1.92, 10.102, 21.436], [1.652, 6.447, 20.236], [3.731, 7.12, 25.517], [3.731, 9.927, 25.458], [7.23, 9.929, 25.465], [7.233, 1.871, 25.516], [3.732, 4.678, 25.463], [5.702, 0.97, 20.104], [7.198, 3.6, 21.933], [7.677, 6.571, 18.595], [8.972, 4.725, 23.509], [7.462, 0.698, 17.962], [8.98, 7.446, 23.702], [8.981, 0.724, 25.088], [5.48, 9.973, 23.504], [2.965, 5.345, 15.889], [0.08, 7.663, 17.898], [6.973, 10.086, 16.423], [9.291, 6.614, 20.94], [1.982, 5.972, 25.09], [9.144, 9.292, 16.304], [3.937, 5.972, 21.171], [8.97, 9.973, 23.504], [1.913, 2.914, 15.946], [7.229, 4.68, 25.471], [5.48, 4.724, 23.508], [5.483, 0.723, 25.089], [5.705, 8.15, 19.716], [5.499, 4.677, 21.426], [3.697, 8.66, 21.665], [3.731, 1.868, 25.515], [0.232, 3.309, 23.99], [8.635, 4.982, 17.726], [2.163, 4.819, 21.343], [1.979, 4.72, 23.507], [5.747, 5.743, 15.946], [3.733, 8.558, 23.987], [1.982, 2.194, 23.698], [5.482, 7.445, 23.704], [1.979, 9.969, 23.502], [3.47, 7.566, 19.905], [0.224, 2.592, 19.842], [0.229, 9.928, 25.455], [0.232, 7.12, 25.515], [0.792, 1.067, 20.854], [7.097, 8.58, 21.791], [0.232, 8.557, 23.986], [0.278, 1.801, 17.982], [7.232, 3.314, 23.992], [9.337, 10.132, 14.326], [7.233, 7.122, 25.518], [3.732, 3.309, 23.989], [0.244, 3.887, 21.703], [7.097, 2.153, 19.192], [0.233, 1.869, 25.514], [8.98, 5.974, 25.093], [5.484, 2.196, 23.704], [8.739, 2.503, 20.243], [8.834, 4.662, 21.296], [5.482, 5.973, 25.094], [8.982, 2.197, 23.702], [0.23, 4.678, 25.461], [7.263, 3.681, 17.896], [3.881, 2.148, 20.153], [3.738, 3.496, 21.868], [1.981, 7.443, 23.7], [3.582, 0.775, 21.518], [7.231, 8.563, 23.99], [0.241, 9.741, 12.712], [3.197, 0.975, 18.609], [4.491, 0.156, 10.701], [10.43, 1.189, 15.021], [7.098, 4.429, 12.26], [4.433, 3.407, 17.287], [9.749, 4.571, 19.284], [7.416, 7.619, 20.124], [7.667, 0.535, 14.954], [8.145, 9.494, 12.851], [9.601, 5.738, 12.897], [4.971, 0.1, 16.451], [3.46, 10.204, 17.348], [3.728, 8.576, 18.018], [9.847, 8.094, 14.303], [4.096, 5.938, 18.486], [0.347, 2.402, 16.273], [4.381, 5.064, 16.997], [9.938, 7.825, 12.14], [6.478, 8.267, 15.613], [5.438, 9.928, 21.393], [2.167, 3.443, 19.85], [8.939, 4.339, 12.128], [1.446, 7.378, 15.585], [2.108, 10.187, 16.32], [9.077, 6.338, 16.122], [1.904, 8.955, 19.757], [10.145, 7.706, 16.15], [0.394, 8.741, 21.845]]}, "structure_after_r2SCAN": {"cell_angstrom": [10.5, 10.5, 31.0], "elements": "O Si O O O O O O O O O O O Si Si Si O O Si Si O O O O Si Si O Si Si O Si O Si O O O O Si O Si Si O O O Si O O O O O Si O O O O O O O Si O Si O Si O O Si Si Si Si O O O Hf O O Hf Hf O O O O O O O O O O O O Hf O O O Hf O Hf O O O O O O Hf O Hf O O Hf Hf Hf O O Hf O O O Hf Hf O O O O Hf O Hf Hf O Hf O Hf O Hf O O Hf Hf O O O Hf O O O Hf O O O O O O O Mo O O O O Mo O O O Mo Mo In O In O Mo O O O O Mo O", "tags": "01100111000100001100110111110001100100111000001010010110000111100011001111121122222111212221111211212221112211212222112211212122112221122211121211111111111111111111111111111", "positions_angstrom": [[9.02, 7.674, 6.363], [5.763, 6.794, 14.955], [3.762, 8.05, 10.521], [6.569, 7.898, 8.973], [5.704, 0.952, 8.015], [5.629, 8.914, 12.318], [6.31, 6.408, 13.473], [2.534, 1.824, 9.981], [7.184, 9.766, 6.426], [5.627, 4.313, 5.797], [6.888, 3.154, 7.682], [2.066, 3.68, 12.02], [9.786, 10.264, 6.323], [10.114, 6.482, 6.701], [3.222, 9.884, 6.644], [6.782, 3.162, 6.054], [8.858, 8.144, 19.71], [3.023, 9.436, 12.608], [4.653, 4.762, 7.063], [9.652, 3.538, 6.338], [5.813, 6.093, 10.762], [1.185, 7.364, 11.106], [3.261, 10.345, 8.196], [5.759, 2.458, 10.096], [5.918, 5.443, 12.223], [2.468, 7.08, 10.235], [1.7, 9.911, 10.44], [2.743, 6.26, 14.862], [9.175, 4.836, 8.96], [6.327, 1.685, 5.563], [5.993, 0.391, 6.491], [7.362, 9.894, 10.522], [1.638, 10.107, 12.062], [0.166, 2.249, 6.196], [3.303, 5.57, 6.638], [2.319, 5.916, 13.349], [5.41, 5.811, 8.029], [2.508, 6.942, 7.056], [10.256, 3.483, 16.372], [5.277, 1.426, 11.268], [7.878, 8.624, 9.672], [2.224, 7.022, 8.648], [3.272, 8.268, 6.563], [9.987, 6.098, 8.293], [8.67, 9.215, 6.854], [1.891, 0.118, 6.022], [8.617, 7.585, 10.644], [4.352, 3.371, 7.9], [6.463, 0.951, 12.272], [10.084, 5.055, 5.891], [0.534, 0.724, 6.726], [9.691, 4.242, 10.395], [1.067, 7.062, 6.344], [1.668, 1.188, 12.386], [4.513, 4.765, 12.627], [8.748, 9.251, 8.475], [8.274, 3.358, 5.482], [9.363, 3.619, 7.921], [5.638, 2.512, 8.488], [4.116, 2.169, 12.092], [6.937, 9.886, 12.08], [4.14, 7.101, 14.922], [2.971, 5.008, 12.159], [4.597, 10.316, 5.923], [0.81, 0.624, 8.355], [6.348, 6.304, 9.229], [2.58, 2.223, 11.57], [4.234, 9.196, 11.532], [2.168, 0.381, 9.245], [7.698, 5.417, 9.224], [9.484, 2.855, 12.927], [3.012, 5.613, 10.684], [0.242, 7.203, 20.097], [5.541, 2.856, 19.802], [7.165, 5.251, 21.0], [2.132, 0.04, 25.097], [2.056, 9.437, 21.444], [1.805, 5.811, 20.24], [3.88, 6.439, 25.529], [3.88, 9.246, 25.47], [7.379, 9.248, 25.477], [7.382, 1.189, 25.528], [3.881, 3.996, 25.475], [5.888, 0.423, 20.276], [7.329, 2.916, 21.915], [7.871, 5.952, 18.626], [9.121, 4.043, 23.521], [7.572, 0.125, 18.168], [9.13, 6.764, 23.714], [9.13, 0.042, 25.1], [5.629, 9.291, 23.516], [3.105, 4.84, 15.663], [0.096, 7.089, 17.916], [7.132, 9.695, 16.517], [9.449, 5.968, 20.979], [2.131, 5.291, 25.102], [9.231, 8.867, 16.36], [4.101, 5.32, 21.115], [9.12, 9.292, 23.515], [2.304, 2.289, 16.119], [7.379, 3.999, 25.483], [5.63, 4.043, 23.52], [5.632, 0.041, 25.101], [5.859, 7.506, 19.733], [5.657, 4.048, 21.433], [3.841, 7.987, 21.664], [3.881, 1.187, 25.527], [0.382, 2.627, 24.002], [8.925, 4.442, 17.724], [2.323, 4.199, 21.359], [2.128, 4.038, 23.519], [5.877, 5.388, 15.893], [3.883, 7.877, 23.998], [2.132, 1.512, 23.71], [5.631, 6.764, 23.716], [2.128, 9.287, 23.514], [3.604, 6.936, 19.875], [0.432, 1.99, 19.853], [0.379, 9.246, 25.467], [0.382, 6.439, 25.527], [0.973, 0.428, 20.827], [7.238, 7.888, 21.829], [0.382, 7.876, 23.997], [0.42, 1.254, 17.966], [7.381, 2.632, 24.004], [9.454, 9.833, 14.405], [7.382, 6.44, 25.53], [3.882, 2.628, 24.001], [0.427, 3.246, 21.726], [7.277, 1.634, 19.338], [0.383, 1.188, 25.526], [9.13, 5.293, 25.105], [5.633, 1.514, 23.715], [8.966, 1.958, 20.317], [8.997, 4.01, 21.325], [5.632, 5.292, 25.105], [9.131, 1.516, 23.713], [0.38, 3.997, 25.472], [7.64, 3.075, 17.961], [4.047, 1.513, 20.226], [3.902, 2.85, 21.891], [2.131, 6.761, 23.712], [3.727, 0.09, 21.535], [7.38, 7.881, 24.001], [0.26, 9.606, 12.693], [3.348, 0.43, 18.638], [4.556, 0.069, 10.694], [10.663, 0.85, 14.99], [7.123, 4.304, 12.175], [4.798, 2.973, 17.09], [9.982, 4.006, 19.304], [7.571, 6.981, 20.145], [7.869, 0.279, 15.163], [8.156, 9.35, 12.957], [9.62, 5.61, 12.878], [5.116, -0.324, 16.482], [3.621, 9.698, 17.345], [3.914, 8.095, 18.056], [10.031, 7.825, 14.317], [4.143, 5.4, 18.354], [0.669, 1.942, 16.315], [4.501, 4.598, 16.831], [9.983, 7.675, 12.13], [6.599, 7.913, 15.682], [5.59, 9.257, 21.403], [2.343, 2.84, 19.871], [8.964, 4.216, 12.098], [1.519, 6.888, 15.687], [2.26, 9.665, 16.322], [9.134, 5.896, 16.052], [2.034, 8.31, 19.756], [10.203, 7.26, 16.163], [0.539, 8.08, 21.861]]}, "run_times": ["melt and quench of 2 cells with the learned potential PET-MAD, 64 runs (173 atoms): 3,303 to 6,552 s each on 4 vCPUs (AMD EPYC).", "r²SCAN relaxation, 128 runs (173 atoms): 122 to 1,024 s each on 16 vCPUs (AMD EPYC, Intel Xeon).", "HSE06 single point, 3 runs (173 atoms): 577 to 1,211 s each on 16 vCPUs (AMD EPYC, Intel Xeon)."]}